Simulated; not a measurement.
{"formula": "Na3OCl", "space_group": "Pm-3m", "property": "effective masses", "method": {"name": "r²SCAN without spin–orbit coupling or phonons, as the bare bands' conductivity masses, averaged over each edge's carriers at 300 K", "program": "The DFT code and BoltzTraP2 26.3.1", "known_error": "We have no test on bands as narrow as its holes', whose masses depend strongly on the functional, and whose real carriers often hop as small polarons, while in our tests the electrons' masses of 12 semiconductors were 8% off HSE06's."}, "notes": ["The distance to the next band is the least at one k-point, among the states within 0.1 eV of the edge.", "The remaining notes are on the crystal's structure and ground state.", "The gap in r²SCAN is typically 20 to 30% too narrow, by our tests."], "structure": {"cell": {"a": 4.466}, "sites": [["Na", "3c", 0, 0.5, 0.5], ["O", "1b", 0.5, 0.5, 0.5], ["Cl", "1a", 0, 0, 0]], "relaxed_in": "r²SCAN", "starting_structure": "a measured one from the Crystallography Open Database"}, "values": {"electron_mass_mₑ": 0.39, "electron_density_of_states_mass_mₑ": 0.39, "effective_density_of_conduction_states_at_300_K_per_cm3": 6e+18, "conduction_bottom_at": "Γ", "distance_to_the_next_conduction_band_eV": 3.18, "hole_mass_mₑ": 6.0, "hole_density_of_states_mass_mₑ": 12, "effective_density_of_valence_states_at_300_K_per_cm3": 1e+21, "valence_top_at": "Γ", "distance_to_the_next_valence_band_eV": 0.0}, "ground_state": {"method": "r²SCAN", "program": "dft", "energy_above_hull_meV_per_atom": 7, "magnetic_order": "none"}, "notes_on_the_results": {"notes": ["Three bands meet at the valence top."]}, "run_times": {"this_property": ["r²SCAN single point with band energies, 5 runs (5 atoms, 5×5×5 k-mesh): from 4 s (bands at 35 k-points) to 11 s (bands at 320 k-points) on 4 vCPUs (AMD EPYC), summing to 35 s.", "BoltzTraP2, band interpolation and Boltzmann transport (5 atoms, 4 bands, 168 irreducible k-points): 8 s on 4 vCPUs (AMD EPYC).", "Together these used 2.9 vCPU-minutes."]}}